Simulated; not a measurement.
{"formula": "TlCl", "space_group": "Pm-3m", "property": "relaxed structure and ground state", "method": {"name": "r²SCANh", "program": "dft", "in_general": "The crystal is relaxed with density functional theory in a plane-wave PAW code, using r²SCANh, a hybrid of r²SCAN with a tenth of exact exchange, with spin. DFT starts from a learned potential's guess (PET-MAD or PET-OMat) where that lies near the starting structure, and from the starting structure too where the guess goes far. A few collinear magnetic orders are tried wherever a moment survives, and the relaxation keeps the starting symmetry unless such an order lowers it. All this is at 0 K, for perfectly ordered crystals, without zero-point energy, spin–orbit coupling, a Hubbard U or long-range dispersion forces. Here r²SCAN relaxes each crystal first and searches its magnetic orders. r²SCANh then relaxes it again on a coarser k-mesh, and its energy is corrected to the usual mesh by the change that r²SCAN shows between the two. That leaves an error of about 2 meV per atom in an insulator, and up to 20 in a metal. Where both functionals give a crystal no moments and a gap of over 0.15 eV, and r²SCAN shows that the coarser mesh displaces its structure, that is corrected in the same way.", "caveats": ["Spin–orbit coupling, which is left out, may narrow this gap. In our tests on 202 insulators with thallium, pooled over methods from PBE and r²SCAN to hybrids and G₀W₀, it took 0.15 eV off the gap in the median, and up to 1.0."]}, "values": {"volume_Å3_per_atom": 28.28, "density_g_per_cm3": 7.04, "formation_energy_eV_per_atom": -1.181, "band_gap_eV": 3.02, "least_direct_gap_eV": 3.02, "magnetic_order": "none"}, "structure": {"cell": {"a": 3.839}, "sites": [["Tl", "1a", 0, 0, 0], ["Cl", "1b", 0.5, 0.5, 0.5]], "relaxed_in": "r²SCANh", "starting_structure": "a measured one from the Crystallography Open Database", "before_relaxation": {"space_group": "Pm-3m", "cell": {"a": 3.834}, "sites": [["Tl", "1a", 0, 0, 0], ["Cl", "1b", 0.5, 0.5, 0.5]]}}, "measured": ["Measured at an unlisted temperature: a = 3.834 Å (Wyckoff, Crystal Structures, volume 1, 1963; COD 9008794). That cell is probably in the old kX units, and so may be 0.2% too short. The relaxed volume is 0.4% larger."], "notes_on_the_results": {"notes": ["Relaxed TlCl: space group Pm-3m, 2 atoms in the primitive cell, 28.28 Å³ per atom, 7.04 g/cm³", "Neighbours: Tl has 8 Cl at 3.32 Å [TlCl₈ cube]. Cl has 8 Tl at 3.32 Å. The shortest Tl–Tl distance is 3.84 Å.", "Formation energy: −1.181 eV per atom, from hcp Tl (space group P6_3/mmc) and Cl₂ molecules.", "Magnetism: no moments.", "r²SCAN had relaxed the crystal to 28.28 Å³ per atom.", "Band gap (r²SCANh): 3.02 eV, direct, at X. Spin–orbit coupling, which is left out, may narrow this gap. In our tests on 202 insulators with thallium, pooled over methods from PBE and r²SCAN to hybrids and G₀W₀, it took 0.15 eV off the gap in the median, and up to 1.0. On this structure r²SCAN's gap is 2.51 eV, and direct."]}, "run_times": {"this_calculation": ["The learned potential PET-MAD, first guess at the structure, which DFT may not use (2 atoms): 14 s on 4 vCPUs (AMD EPYC).", "r²SCAN single point, 3 runs (2 atoms): from 1 s (686 k-points) to 2 s (256 k-points, spin-polarised) on 4 vCPUs, summing to 4 s.", "r²SCAN relaxation, 2 runs (2 atoms): 2 s (256 k-points, 4 steps) and 3 s (686 k-points, 3 steps) on 4 vCPUs (AMD EPYC).", "r²SCANh relaxation (2 atoms, 5×5×5 k-mesh, 2 steps): 6 s on 16 vCPUs (Intel Xeon).", "r²SCAN single point with band energies, 2 runs (2 atoms, 256 k-points): 1 s (bands at 16 k-points) and 2 s (bands at 73 k-points) on 4 vCPUs (Intel Xeon).", "r²SCANh single point with band energies (2 atoms, 256 k-points, bands at 1 k-point): 7 s on 16 vCPUs (Intel Xeon).", "Together these used 5.2 vCPU-minutes."]}}